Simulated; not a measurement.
{"property": "XPS core-level shifts at a defect", "host": "α-Al₂O₃", "formula": "Al2O3", "space_group": "R-3c", "defect": "Ge on a site of Al next to an interstitial H", "symbol": "Ge_Al–H_i(0)", "charge": 0, "series": ["Core-level shifts of Ge in α-Al₂O₃", "Core-level shifts of the host's atoms around a guest on a site of Al next to an interstitial H in α-Al₂O₃"], "method": "Every value is calculated by DFT, and not measured, in the plane-wave PAW program VASP 6.6.1. The cell has 190 sites, on a lattice from r²SCAN in our DFT code, with one mean-value k-point, a cutoff of 410 eV, a finer grid for the density than usual and the PAW files Al_GW, Ge_d_GW, H and O. The start is the lowest state of this charge in an earlier search of many sites, shapes and spins, in r²SCAN and HSE06. Its relaxation is in the meta-GGA r²SCAN, as a closed shell. That state's bonds, charges and core levels are used to choose at most three atoms, within 5.5 Å of the defect. On that structure, r²SCAN, the screened hybrid HSE06 and the GGA PBEsol give each one's binding energy as the difference of two total energies (ΔSCF), without and with a whole core hole. Its electron leaves the cell, the valence electrons relax, and the atoms and the other core electrons are held. The hole has no spin, and there is no spin–orbit coupling. Such an energy holds a constant of the PAW file, so only its shift is given, from a reference in the same supercell. Our own code aligns each cell with the perfect one by its far atoms' core levels, and takes out the potential of a charged defect's images, as Kumagai and Oba's point charges (Phys. Rev. B 89, 195205) in the crystal's calculated static permittivity. Bader charges are from critic2, with the smooth valence density summed in the whole density's basins, so they can differ from all-electron ones. The warm-ups start from neutral atoms' density, which in a charged cell draws a harmless warning from VASP's mixer (BRMIX).", "definitions": "A positive shift is to a higher binding energy. It's that between two peaks of one sample, with one Fermi level, in the limit of few defects. A defect that moves the Fermi level also moves all the peaks together, which isn't counted. A charged defect's own potential is counted, with no screening by free carriers or by a nearby defect of the other sign. The initial-state part is from the Kohn–Sham core level in the ground state, and the screening part is the rest, which is negative where the electrons screen the hole better than at the reference. The final state is the one that an SCF with a closed shell reached, and there are no satellites, widths or intensities. Few atoms lie beside a dilute defect, so a shift doesn't show that its peak could be seen. A small v is a vacancy.", "lab_check": "This method missed its lab check, whose mark was a mean miss of 25%. On 36 shifts of a host's atom with one or two known bonds changed, r²SCAN's mean miss was 0.63 eV, or 56% of the measured shifts' mean size (59% in HSE06 and 52% in PBEsol). Of the 34 that were measured at 0.3 eV or more, it gave 33 the right sign and 1 almost no shift, but it gave the smaller shift of Si–H in silicon the wrong sign. All are lines of O, C, Si, Ge or As, so no metal's line was checked, and none was measured at a lone defect in a bulk crystal. They are of the same bond at a surface, at an interface or in a film, where its strain, screening and charge differ. Our shift was too large in 13 of the 14 where our defect was charged (mostly O–H), and too small in 15 of the 22 where it was neutral. On 6 shifts between two forms of a guest, mostly in heavily doped or implanted samples, r²SCAN's mean miss was 2.55 eV (89%), with every sign right. Most of that miss is from two shifts in SiO₂ between forms of opposite charge, which it made about 2.5 times too large.", "known_error": "In our tests in r²SCAN, a cell about twice as large moved 35 shifts at 16 charged defects by a mean 0.02 eV (1.5% of their mean size) and at most 0.08, and 12 shifts at 6 neutral ones by a mean 0.04 eV (6%) and at most 0.15, at a deep defect in silicon. A cutoff of 600 eV with harder PAW files for the light elements moved 20 shifts by a mean 0.01 eV (0.7%). Like atoms' core levels in the perfect cells differ by up to 0.04 eV, and mostly by under 0.01, so a shift of under 0.1 eV means little. Searching 61 defects again, with three times the random moves, found a lower state at 7 of their 183 stable charges (4%).", "notes": ["H has no core level."], "lines": [{"line": "Ge 2p", "atom": "Ge2", "which": "the defect's own Ge", "neighbours_in_r²SCAN": "1 H at 1.48 Å and 6 O at 2.02 to 2.04 Å", "Bader_charge_in_r²SCAN_e": 2.21, "against": "the line of Ge_Al(+1) in the same crystal", "shift_eV": {"r²SCAN": -1.22, "HSE06": -1.16, "PBEsol": -1.22}, "agreement_between_methods": "The three methods agree on the sign. They span 0.06 eV, or 5% of their mean size.", "parts_in_r²SCAN_eV": {"initial_state": -0.95, "screening": -0.27}, "alignment_and_images_included_in_r²SCAN_eV": -0.32, "reference_sites_in_r²SCAN": [{"neighbours": "6 O at 1.85 to 1.96 Å", "Bader_charge_e": 2.52}]}, {"line": "O 1s", "atom": "O6", "which": "the O whose bonds the defect changes most, or one of several such, which is on or near a site of its own, 2.0 Å from the nearest part of the defect", "neighbours_in_r²SCAN": "3 Al at 1.89 to 1.98 Å and 1 Ge at 2.04 Å", "Bader_charge_in_r²SCAN_e": -1.58, "against": "the line of O in the perfect crystal", "shift_eV": {"r²SCAN": 0.1, "HSE06": 0.13, "PBEsol": 0.07}, "agreement_between_methods": "The three methods don't settle the sign, as at least one is within 0.1 eV of zero. They span 0.06 eV, or 60% of their mean size.", "parts_in_r²SCAN_eV": {"initial_state": 0.49, "screening": -0.39}, "alignment_and_images_included_in_r²SCAN_eV": 0.02, "reference_sites_in_r²SCAN": [{"neighbours": "4 Al at 1.86 to 1.97 Å", "Bader_charge_e": -1.68}]}, {"line": "O 1s", "atom": "O4", "which": "of the O at and around the defect, the one with the largest negative initial-state shift, which is on or near a site of its own, 2.0 Å from the nearest part of the defect", "neighbours_in_r²SCAN": "3 Al at 1.83 to 1.95 Å and 1 Ge at 2.02 Å", "Bader_charge_in_r²SCAN_e": -1.59, "against": "the line of O in the perfect crystal", "shift_eV": {"r²SCAN": -0.55, "HSE06": -0.54, "PBEsol": -0.54}, "agreement_between_methods": "The three methods agree on the sign. They span 0.01 eV, or 2% of their mean size.", "parts_in_r²SCAN_eV": {"initial_state": -0.26, "screening": -0.29}, "alignment_and_images_included_in_r²SCAN_eV": 0.02, "reference_sites_in_r²SCAN": [{"neighbours": "4 Al at 1.86 to 1.97 Å", "Bader_charge_e": -1.68}]}], "structure_in_r²SCAN": {"shape": "One H lies between the sites, with 1 Ge at 1.48 Å, 6 O at 2.11 to 2.15 Å and 1 Al at 2.18 Å. One Ge lies on a 6-fold site of Al, with 1 H at 1.48 Å and 6 O at 2.02 to 2.04 Å. Those two atoms are 1.48 Å apart.", "largest_force_eV_per_Å": 0.02, "triplet_above_the_closed_shell_at_this_structure_and_k_point_eV": 3.68, "nearest_and_most_shifted_atoms": {"columns": "atom, x, y and z (Å from the defect's middle), Bader charge (e), and initial-state shift (eV; Al 2p, Ge 2p and O 1s) from its own site in the perfect crystal, or for one of the defect's own atoms from its reference", "rows": ["H1 0.000 0.000 -0.742 -0.31 –", "Ge2 0.000 0.000 0.742 +2.21 -0.95", "O3 -1.921 0.099 0.132 -1.59 -0.26", "O4 1.047 1.615 0.133 -1.59 -0.26", "O5 0.875 -1.714 0.132 -1.59 -0.26", "O6 -0.735 1.254 2.179 -1.58 +0.49", "O7 -0.719 -1.263 2.178 -1.58 +0.49", "O8 1.453 0.009 2.179 -1.58 +0.48", "O9 -0.741 1.499 -2.093 -1.68 +0.06", "O10 1.670 -0.108 -2.093 -1.68 +0.06", "O11 -0.928 -1.393 -2.093 -1.68 +0.06", "Al12 0.000 0.000 -2.924 +2.52 +0.12", "Al13 0.000 0.000 3.522 +2.52 +0.14", "Al14 0.002 2.799 -0.787 +2.52 -0.03", "Al15 2.424 -1.401 -0.787 +2.52 -0.03", "Al16 -2.424 -1.398 -0.787 +2.52 -0.03", "O17 -3.909 1.417 0.066 -1.68 -0.17", "O18 0.727 -4.094 0.067 -1.68 -0.17"]}, "references": {"Ge_Al(+1)": "One Ge lies on a 6-fold site of Al, with 6 O at 1.85 to 1.96 Å."}, "primitive_cell_Å": ["-4.7596 0.0000 0.0000", "2.3798 -4.1219 0.0000", "-2.3798 1.3740 4.3321"], "supercell_matrix": [[-2, -3, -1], [0, 2, -1], [3, 0, -1]], "nearest_image_Å": 12.7}, "run_times": ["r²SCAN relaxation in VASP, with core levels and a triplet's single point, 2 runs (190 to 191 atoms): 1,007 to 1,163 s each on 16 vCPUs (AMD EPYC).", "r²SCAN relaxation of the perfect cell in VASP, with core levels (190 atoms): 185 s on 16 vCPUs (Intel Xeon).", "r²SCAN single point in VASP, and its Bader charges in critic2, 3 runs (190 to 191 atoms): 321 to 443 s each on 16 vCPUs (AMD EPYC, Intel Xeon).", "r²SCAN single points without a core hole and with each, in VASP, from a semilocal warm-up, 3 runs (190 to 191 atoms): 386 to 1,155 s each on 16 vCPUs (AMD EPYC).", "HSE06 single point without a core hole, in VASP, from a semilocal warm-up, 3 runs (190 to 191 atoms): 898 to 1,211 s each on 16 vCPUs (AMD EPYC).", "HSE06 single point with a core hole, in VASP, from a semilocal warm-up, 5 runs (190 to 191 atoms): 1,007 to 1,331 s each on 16 vCPUs (AMD EPYC, Intel Xeon).", "PBEsol single points without a core hole and with each, in VASP, from a semilocal warm-up, 3 runs (190 to 191 atoms): 163 to 598 s each on 16 vCPUs (AMD EPYC).", "PBEsol single point without a core hole, in VASP, from a semilocal warm-up (190 atoms): 137 s on 16 vCPUs (AMD EPYC)."]}